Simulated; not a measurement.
{"formula": "C14H14MnN2O5S2", "space_group": "C2/c", "property": "relaxed structure and formation energy", "method": {"name": "r²SCAN+rVV10", "program": "dft", "known_error": "On molecular and organic crystals with hydrogen in our tests, none with a Hubbard U, it put 14 formation energies 0.1 eV per atom below their measured enthalpies, and made volumes 5% too small, on average. Its competing phases and elements may have used any of our builds. Put on one zero, their energies agreed within 0.13 meV per atom in nine of ten, but about one magnetic run in fifty ended in another state."}, "notes": ["The hull is built from a list of measured and predicted phases of these elements, in the same method. Most of those were relaxed by a learned potential and then loosely by DFT, which in a few left the potential's cell as it was.", "In our tests the cohesive energies of 22 transition metals missed by 0.4 eV per atom on average, and a compound carries its elements' errors in proportion.", "The formation energy leaves out zero-point energy, which matters with so much hydrogen.", "An organic compound can lie far above the hull and still keep, since its bonds change only over high barriers.", "The groups are judged by their atoms' distances, and leave out bonds to metals.", "A label such as H1 counts that element's sites, in the structure's order.", "Our list of phases has no other structure of this formula, so none was compared.", "Without a U, the gap in r²SCAN+rVV10 of a compound with moments on an open d shell can be several times too narrow.", "r²SCAN+rVV10 can choose the wrong magnetic order, or give one to a crystal that really has none."], "caution": "Some of these results are doubtful; see the notes after them.", "structure": {"cell": {"a": 15.68, "b": 6.307, "c": 15.436, "beta": 93.2}, "sites": [["N", "8f", 0.1342, 0.0135, 0.3078], ["H", "8f", 0.0159, 0.4724, 0.2039], ["H", "8f", 0.0323, 0.2094, 0.4733], ["H", "8f", 0.1365, 0.1146, 0.4982], ["H", "8f", 0.1277, 0.305, 0.837], ["H", "8f", 0.1547, 0.3298, 0.2838], ["H", "8f", 0.2086, 0.1482, 0.6321], ["H", "8f", 0.2341, 0.1844, 0.077], ["Mn", "4e", 0, 0.0274, 0.25], ["C", "8f", 0.0557, 0.1322, 0.6066], ["C", "8f", 0.0862, 0.2162, 0.5216], ["C", "8f", 0.1666, 0.8365, 0.3452], ["C", "8f", 0.1813, 0.1902, 0.3162], ["C", "8f", 0.2098, 0.4808, 0.5935], ["C", "8f", 0.2433, 0.1686, 0.8936], ["C", "8f", 0.2417, 0.2986, 0.6358], ["O", "4e", 0, 0.3764, 0.25], ["O", "8f", 0.0277, 0.257, 0.662], ["O", "8f", 0.0582, 0.0654, 0.1181], ["S", "8f", 0.1184, 0.4888, 0.5244]], "relaxed_in": "r²SCAN+rVV10", "before_relaxation": {"source": "a measured one from the Crystallography Open Database", "space_group": "C2/c", "cell": {"a": 15.834, "b": 6.321, "c": 15.502, "beta": 93.7}, "sites": [["N", "8f", 0.1334, 0.0188, 0.3104], ["H", "8f", 0.0109, 0.457, 0.2105], ["H", "8f", 0.0391, 0.219, 0.4843], ["H", "8f", 0.127, 0.128, 0.506], ["H", "8f", 0.1334, 0.28, 0.8395], ["H", "8f", 0.1568, 0.318, 0.2936], ["H", "8f", 0.2171, 0.165, 0.633], ["H", "8f", 0.2386, 0.21, 0.0826], ["Mn", "4e", 0, 0.0256, 0.25], ["C", "8f", 0.0551, 0.1368, 0.6091], ["C", "8f", 0.0855, 0.2212, 0.526], ["C", "8f", 0.1664, 0.8442, 0.3467], ["C", "8f", 0.1799, 0.1925, 0.3191], ["C", "8f", 0.2115, 0.4773, 0.5956], ["C", "8f", 0.2425, 0.1612, 0.8924], ["C", "8f", 0.2436, 0.2977, 0.6354], ["O", "4e", 0, 0.3724, 0.25], ["O", "8f", 0.0291, 0.2586, 0.6637], ["O", "8f", 0.0563, 0.0576, 0.1195], ["S", "8f", 0.1188, 0.4886, 0.5297]]}}, "values": {"formation_energy_eV_per_atom": -0.353, "energy_above_hull_meV_per_atom": 196, "cohesive_energy_eV_per_atom": 4.93, "band_gap_eV": 1.72, "gap_is_direct": false, "least_direct_gap_eV": 1.82, "density_g_per_cm3": 1.78, "volume_Å3_per_atom": 10.03, "magnetic_order": "ferromagnetic", "kind_of_order_is_decided_in_this_method": false, "net_moment_μB_per_formula_unit": 5.0, "covalent_groups_of_non_metals_per_formula_unit": {"C7H6NO2S": 2, "H2O": 1}, "dimensions_of_bonding": 2, "is_polar": false, "nearest_neighbours_Å": {"H–O": 0.98, "H–C": 1.08, "C–O": 1.26, "N–C": 1.34, "C–C": 1.38, "C–S": 1.74, "Mn–O": 2.2}, "neighbours": {"N": "2 C at 1.34 Å (117° apart) and 1 Mn at 2.24 Å", "H1": "1 O at 0.98 Å, facing 1 O at 1.84 Å (O–H···O 150°)", "H2, H3, H4, H5, H6 and H7": "1 C at 1.08 to 1.10 Å", "Mn": "5 O (1 at 2.20, 2 at 2.29 and 2 at 2.31 Å) and 2 N at 2.24 Å [distorted MnO₅N₂ pentagonal bipyramid]", "C1": "2 O at 1.26 Å (122° apart) and 1 C at 1.52 Å", "C2": "2 H at 1.09 and 1.10 Å (107° apart), 1 C at 1.52 Å and 1 S at 1.79 Å (C–C–S 115°)", "C3 and C4": "1 H at 1.08 Å, 1 N at 1.34 Å and 1 C at 1.38 Å (N–C–C 123 to 124°)", "C5": "2 C at 1.40 Å (117° apart) and 1 S at 1.74 Å", "C6 and C7": "1 H at 1.08 Å and 2 C at 1.38 to 1.40 Å (C–C–C 119°)", "O1": "2 H at 0.98 Å (103° apart) and 1 Mn at 2.20 Å", "O2 and O3": "1 C at 1.26 Å and 1 Mn at 2.29 to 2.31 Å (C–O–Mn 90 to 91°)", "S": "2 C at 1.74 and 1.79 Å (102° apart)"}, "lowest_mixture_of_other_formulas": [{"formula": "C", "share_of_atoms": 0.351}, {"formula": "(NH4)2CO3·H2O", "space_group": "Pnma", "share_of_atoms": 0.298, "formation_energy_eV_per_atom": -0.855, "structure_is_from": "OQMD"}, {"formula": "H2O", "space_group": "R-3", "share_of_atoms": 0.184, "formation_energy_eV_per_atom": -1.067, "structure_is_from": "the Materials Project"}, {"formula": "(NH4)2S", "space_group": "Fm-3m", "share_of_atoms": 0.097, "formation_energy_eV_per_atom": -0.377, "structure_is_from": "OQMD"}, {"formula": "MnS2", "space_group": "P-3m1", "share_of_atoms": 0.053, "formation_energy_eV_per_atom": -0.8, "structure_is_by_analogy": true}, {"formula": "MnS", "space_group": "F-43m", "share_of_atoms": 0.018, "formation_energy_eV_per_atom": -1.103, "structure_is_from": "the Materials Project"}], "energy_above_that_mixture_meV_per_atom": 196}, "measured": ["Measured at an unlisted temperature: a = 15.834 Å, b = 6.321 Å, c = 15.502 Å and β = 93.70° (Huang et al., Acta Crystallographica E, 2004; COD 2203973). The relaxed volume is 1.6% smaller. In the measured cell, the relaxed fractional coordinates put every atom but H within 0.09 Å of its measured place, and every H within 0.22 Å. A measured place of H is often rough, above all where it was found with X-rays, which hardly see H and put it too near the atom that it is bonded to."], "notes_on_the_results": {"notes": ["DFT reaches this structure both by itself and after a learned potential has taken the relaxation's first steps. No distortion of lower symmetry was looked for, except any that an order of spins or orbitals brings, so the crystal may be unstable against one.", "The lowest orders that were compared lie within 1 meV per magnetic atom of each other, so in this method the crystal would order only below about 10 K, if at all, unless other pairs of spins couple more strongly.", "The strongest bonds, judged by their lengths, form layers, and the shortest contact between those is H–O at 2.15 Å. Between atoms other than H it is C–O at 3.18 Å.", "The formation energy is relative to N₂ molecules, H₂ molecules, antiferromagnetic δ-Mn (lower in r²SCAN+rVV10 than its usual form), graphite, O₂ molecules and orthorhombic S₈.", "The MnS in the mixture lies 13 meV per atom below its usual form, which is in space group Fm-3m (COD 9008675).", "The magnetic order is undecided, since the lowest states are too close to rank with confidence.", "The gap depends on the order: in r²SCAN+rVV10 and on the same k-points, another state, with opposed spins and no net moment, has a gap that is 0.06 eV wider.", "The band gap runs from the top of the valence bands at Γ in the majority spin to the bottom of the conduction bands at Γ in the other. The least direct gap within one spin lies at the zone-boundary point k = (1, 0, 0). Here k is in the reciprocal axes of the conventional cell."]}, "run_times": {"relaxation_and_ground_state": ["The learned potential PET-OMat, first guess at the structure, which DFT may not use (76 atoms): 39 s on 4 vCPUs (AMD EPYC).", "r²SCAN+rVV10 single point, 14 runs (spin-polarised): from 10 s (76 atoms, 15 k-points, light settings) to 39 s (152 atoms, 12 k-points, light settings) on 16 vCPUs (AMD EPYC), summing to 5.0 min.", "r²SCAN+rVV10 relaxation, 5 runs (76 atoms, spin-polarised): from 19 s (15 k-points, 2 steps) to 80 s (15 k-points, 15 steps) on 16 vCPUs (AMD EPYC), summing to 3.9 min.", "r²SCAN+rVV10 single point with band energies, 2 runs (76 atoms, 48 k-points, spin-polarised): 39 s (bands at 10 k-points) and 59 s (bands at 38 k-points) on 16 vCPUs (AMD EPYC).", "Together these used 2.9 vCPU-hours."]}}